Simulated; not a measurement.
{"formula": "Cd(CH4N2S)2(SCN)2·2H2O", "space_group": "P-1", "property": "orbital make-up of the electronic states", "method": {"name": "r²SCAN+rVV10, with Löwdin's projections of the states", "program": "our DFT code", "known_error": "In our tests on 61 crystals, our DFT code and VASP agreed within 0.05 eV on a centre and 1 point on a share nine times in ten, but another choice of orbitals often changes a share by 10 to 60% of itself, and typically moves a centre by 0.1 eV, or by 0.3 for an early metal's d and 0.7 for a metal's p."}, "notes": ["Our DFT code projects the states on free atoms' orbitals, made orthogonal by Löwdin's method, and our own script averages over energy, so counts and shares are approximate.", "A shell's centre is the mean energy of the middle 80% of its filled states, over all its element's atoms, and its marks are the means around their 10% and 90% points. Its count includes its share of the bonds, so a formally empty shell has one too.", "What a shell has below the lowest energy that is counted, as in the 2s bands of N, O and F, is left out, so its count can be short.", "In our tests against measurement (in arXiv:1505.05245 and arXiv:2007.11150), r²SCAN put the d states of Zn and Cd 1.6 to 3.2 eV too high.", "Energies are from the valence-band top, and states are counted down to −12 eV, or −17 for Cd 4d. A shell may have gaps between its marks, so its centre is a mean and needn't be a level. Weight in a distant band can pull a mark far out, and the centre too.", "The shares of the highest filled and the lowest empty state are means over any states that are degenerate with them. Those within 0.3 eV can differ, since a flatter band nearby can outweigh that state.", "The remaining notes are on the crystal's structure and ground state.", "The gap in r²SCAN+rVV10 is typically 20 to 30% too narrow, by our tests."], "caution": "Some of these results are doubtful; see the notes after them.", "structure": {"cell": {"a": 5.76, "b": 7.15, "c": 8.66, "alpha": 75.14, "beta": 77.95, "gamma": 89.74}, "sites": [["Cd", "1a", 0, 0, 0], ["C", "2i", 0.0767, 0.2039, 0.5646], ["C", "2i", 0.4949, 0.2272, 0.0258], ["O", "2i", 0.3088, 0.5721, 0.6831], ["N", "2i", 0.1527, 0.8458, 0.4002], ["N", "2i", 0.1701, 0.3281, 0.4224], ["N", "2i", 0.3062, 0.1471, 0.0765], ["H", "2i", 0.0651, 0.3797, 0.3423], ["H", "2i", 0.2255, 0.9452, 0.2947], ["H", "2i", 0.2567, 0.7861, 0.4793], ["H", "2i", 0.2858, 0.593, 0.7922], ["H", "2i", 0.3061, 0.4312, 0.6999], ["H", "2i", 0.3475, 0.3639, 0.39], ["S", "2i", 0.2424, 0.6621, 0.0414], ["S", "2i", 0.2591, 0.1133, 0.6981]], "relaxed_in": "r²SCAN+rVV10", "starting_structure": "a measured one from the Crystallography Open Database"}, "values": {"filled_shells": {"Cd 4d": {"electrons_per_atom": 10.0, "centre_eV": -7.18, "lower_mark_eV": -7.8, "upper_mark_eV": -6.1}, "C 2p": {"electrons_per_atom": 2.0, "centre_eV": -4.85, "lower_mark_eV": -8.3, "upper_mark_eV": -3.5}, "O 2p": {"electrons_per_atom": 5.0, "centre_eV": -4.54, "lower_mark_eV": -8.0, "upper_mark_eV": -2.3}, "N 2p": {"electrons_per_atom": 4.0, "centre_eV": -4.91, "lower_mark_eV": -9.2, "upper_mark_eV": -0.9}, "H 1s": {"electrons_per_atom": 0.4, "centre_eV": -7.8, "lower_mark_eV": -9.9, "upper_mark_eV": -4.8}, "S 3p": {"electrons_per_atom": 4.4, "centre_eV": -1.89, "lower_mark_eV": -5.8, "upper_mark_eV": -0.3}}, "shares_within_0.3_eV_of_the_valence_band_top_percent": {"S 3p": 79, "N 2p": 14, "Cd 4d": 4, "C 2p": 1, "H 1s": 1, "the rest": 2}, "shares_within_0.3_eV_of_the_conduction_band_bottom_percent": {"C 2p": 27, "N 2p": 17, "S 3p": 11, "H 1s": 2, "the rest": 43}, "shares_of_the_highest_filled_state_percent": {"S 3p": 85, "N 2p": 9, "Cd 4d": 4, "C 2p": 1, "the rest": 2}, "shares_of_the_lowest_empty_state_percent": {"C 2p": 26, "N 2p": 17, "S 3p": 10, "H 1s": 2, "the rest": 44}}, "ground_state": {"method": "r²SCAN+rVV10", "program": "our DFT code", "energy_above_hull_meV_per_atom": 88, "magnetic_order": "none"}, "notes_on_the_results": {"notes": ["The rest of the states lies in shells that aren't named, such as most elements' outer s, or in no orbital, as between the atoms. At the conduction-band bottom it is so large that the named shells are a poor description. Most metals' empty p shells aren't projected on, so their neighbours' counts and shares take in part of that weight.", "The remaining notes are on the crystal's structure and ground state.", "Its volume ends 5% smaller than in the measured structure from which it began. The calculation leaves out thermal and zero-point expansion."]}, "run_times": {"this_property": ["Our DFT code, r²SCAN+rVV10 single point with density of states (29 atoms, 60 k-points, 560-point k-mesh for the density of states): 54 s on 16 vCPUs (AMD EPYC)."]}}